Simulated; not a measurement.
{"formula": "C8H18Cl2Cu2S2", "space_group": "P2_1/c", "property": "orbital make-up of the electronic states", "method": {"name": "r²SCAN+rVV10, with Löwdin's projections of the states", "program": "our DFT code", "known_error": "In our tests on 61 crystals, our DFT code and VASP agreed within 0.05 eV on a centre and 1 point on a share nine times in ten, but another choice of orbitals often changes a share by 10 to 60% of itself, and typically moves a centre by 0.1 eV, or by 0.3 for an early metal's d and 0.7 for a metal's p."}, "notes": ["Our DFT code projects the states on free atoms' orbitals, made orthogonal by Löwdin's method, and our own script averages over energy, so counts and shares are approximate.", "A shell's centre is the mean energy of the middle 80% of its filled states, over all its element's atoms, and its marks are the means around their 10% and 90% points. Its count includes its share of the bonds, so a formally empty shell has one too.", "Energies are from the valence-band top, and states are counted down to −12 eV, or −17 for C 2p, S 3p and Cl 3p. A shell may have gaps between its marks, so its centre is a mean and needn't be a level. Weight in a distant band can pull a mark far out, and the centre too.", "The shares of the highest filled and the lowest empty state are means over any states that are degenerate with them. Those within 0.3 eV can differ, since a flatter band nearby can outweigh that state.", "The remaining notes are on the crystal's structure and ground state.", "r²SCAN binds monovalent Cu in halides too weakly against divalent Cu and the metal, by 0.3 to 0.5 eV for each Cu atom in our tests against measurement. So it makes the real CuCl, CuBr and CuI unstable, and halides with less Cu too stable.", "r²SCAN+rVV10 puts Cu's and Ag's filled d levels too high, so such a compound's gap is typically 0.6 to 1.1 eV too narrow, and can close."], "caution": "Some of these results are doubtful; see the notes after them.", "values": {"filled_shells": {"Cu 3d": {"electrons_per_atom": 9.8, "centre_eV": -1.16, "lower_mark_eV": -3.3, "upper_mark_eV": -0.3}, "C 2p": {"electrons_per_atom": 3.3, "centre_eV": null, "lower_mark_eV": null, "upper_mark_eV": -4.0}, "H 1s": {"electrons_per_atom": 0.7, "centre_eV": -6.1, "lower_mark_eV": -10.4, "upper_mark_eV": -3.9}, "S 3p": {"electrons_per_atom": 4.1, "centre_eV": null, "lower_mark_eV": null, "upper_mark_eV": -1.7}, "Cl 3p": {"electrons_per_atom": 5.7, "centre_eV": -3.16, "lower_mark_eV": -4.5, "upper_mark_eV": -0.9}}, "shares_within_0.3_eV_of_the_valence_band_top_percent": {"Cu 3d": 66, "S 3p": 15, "Cl 3p": 13, "C 2p": 2, "H 1s": 1, "the rest": 3}, "shares_within_0.3_eV_of_the_conduction_band_bottom_percent": {"S 3p": 28, "C 2p": 17, "H 1s": 9, "Cu 3d": 3, "Cl 3p": 1, "the rest": 42}, "shares_of_the_highest_filled_state_percent": {"Cu 3d": 61, "S 3p": 21, "Cl 3p": 12, "C 2p": 2, "H 1s": 1, "the rest": 2}, "shares_of_the_lowest_empty_state_percent": {"S 3p": 27, "C 2p": 13, "H 1s": 10, "Cu 3d": 4, "Cl 3p": 1, "the rest": 45}}, "structure": {"cell": {"a": 8.848, "b": 6.625, "c": 11.463, "beta": 117.24}, "sites": [["Cu", "4e", 0.0118, 0.0306, 0.1492], ["C", "4e", 0.2356, 0.6263, 0.2216], ["C", "4e", 0.2901, 0.6424, 0.9447], ["C", "4e", 0.3483, 0.0376, 0.8104], ["C", "4e", 0.4407, 0.5502, 0.9348], ["H", "4e", 0.1352, 0.5641, 0.1309], ["H", "4e", 0.2285, 0.5298, 0.9784], ["H", "4e", 0.2755, 0.1411, 0.8394], ["H", "4e", 0.3057, 0.7375, 0.1952], ["H", "4e", 0.3279, 0.7297, 0.5122], ["H", "4e", 0.4026, 0.1235, 0.7574], ["H", "4e", 0.3968, 0.0603, 0.3551], ["H", "4e", 0.4528, 0.5247, 0.3983], ["H", "4e", 0.5118, 0.6657, 0.9124], ["S", "4e", 0.1186, 0.7316, 0.7903], ["Cl", "4e", 0.1833, 0.1303, 0.0533]], "relaxed_in": "r²SCAN+rVV10", "starting_structure": "a measured one from the Crystallography Open Database"}, "ground_state": {"method": "r²SCAN+rVV10", "program": "our DFT code", "energy_above_hull_meV_per_atom": 32, "magnetic_order": "none"}, "notes_on_the_results": {"notes": ["Part of C 2p lies far down, among the s bands, which pull its lower mark down to −10.5 eV, and can pull its centre too, which comes out at −6.24 eV, so neither is given as a value.", "Part of S 3p lies far down, among the s bands, which pull its lower mark down to −9.3 eV, and can pull its centre too, which comes out at −5.17 eV, so neither is given as a value.", "The rest of the states lies in shells that aren't named, such as most elements' outer s, or in no orbital, as between the atoms. At the conduction-band bottom it is so large that the named shells are a poor description. Most metals' empty p shells aren't projected on, so their neighbours' counts and shares take in part of that weight."]}, "run_times": {"this_property": ["Our DFT code, r²SCAN+rVV10 single point with density of states (64 atoms, 36 k-points, 378-point k-mesh for the density of states): 94 s on 16 vCPUs (AMD EPYC)."]}}